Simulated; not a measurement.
{"formula": "ZnFeGe2O6", "space_group": "C2/c", "property": "band gap", "method": {"name": "HSE06, without phonons or spin–orbit coupling", "program": "dft", "known_error": "In our tests on 44 magnetic insulators of 3d metals, HSE06 missed the measured gap, mostly an edge of absorption, by 0.7 eV on average, and was usually too wide."}, "notes": ["Whether the gap is direct is judged in the zone of the magnetic cell, which is twice as large as the crystal's primitive cell and folds its bands.", "The remaining notes are on the crystal's structure and ground state.", "r²SCAN+U can choose the wrong magnetic order, or give one to a crystal that really has none."], "structure": {"cell": {"a": 9.756, "b": 9.132, "c": 5.19, "beta": 101.58}, "sites": [["Zn", "4e", 0, 0.2321, 0.25], ["Fe", "4e", 0, 0.592, 0.25], ["Ge", "8f", 0.1986, 0.0927, 0.7786], ["O", "8f", 0.1143, 0.2405, 0.6119], ["O", "8f", 0.119, 0.4081, 0.1428], ["O", "8f", 0.1412, 0.067, 0.0838]], "relaxed_in": "r²SCAN+U (U = 2.5 eV on Fe)", "starting_structure": "a calculated one from the Materials Project"}, "values": {"band_gap_eV": 1.42, "gap_type": "direct", "least_direct_gap_eV": 1.42, "sizes_of_the_largest_moments_within_atomic_spheres_μB": {"Fe": 3.49}}, "ground_state": {"method": "r²SCAN+U", "program": "dft", "energy_above_hull_meV_per_atom": 26, "band_gap_eV": 0.91, "magnetic_order": "antiferromagnetic"}, "run_times": {"this_property": ["HSE06 single point with band energies (40 atoms, 16 k-points, bands at 4 k-points, spin-polarised): 74 s on 32 vCPUs (AMD EPYC)."]}}